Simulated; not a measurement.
{"film": "amorphous In–Ga–Zn oxide (In:Ga:Zn = 1:2:1)", "defect": "two H in an oxygen vacancy", "method": "Plane-wave PAW DFT in VASP 6.6.1, with the potentials In_d, Ga_d_GW, Zn, O and H, at 450 eV, in a periodic amorphous cell of about 72 metal atoms, made self-consistent at the one k-point (¼, ¼, ¼). Each run begins with a rough one in PBEsol, which in a charged cell gives a BRMIX warning, as it starts from neutral atoms. Every run is a single point at a structure that r²SCAN relaxed in our DFT code, in a cell that a learned potential had quenched. A defect's structure is a minimum from a search about one site. It needn't be the lowest there, nor its charge the stable one. The cell has one defect for about 100 O, and a uniform background cancels any charge. Its O are matched to the perfect film's by the least movement, which also names any vacant site, and a distance from the defect is from the nearest of that site and its H. r²SCAN and LAK are meta-GGAs, and HSE06 is a screened hybrid. A quadrupole coupling, as NMR sees it, is C_Q = eQV_zz/h, where V_zz is the largest principal value in size of the electric field gradient at the nucleus, with the atoms at rest and no spin. η is that tensor's asymmetry, from 0 to 1, and near 1 the sign of C_Q means little. Q is 2.85783 for ²H, −25.58 for ¹⁷O, 772 for ¹¹⁵In, 107 for ⁷¹Ga and 122 for ⁶⁷Zn, in mb (Pyykkö, Mol. Phys. 116, 1328, 2018), the last good to 8%. The cores are frozen, so their polarisation is left out. The atoms described are any H, any hydroxyl's O, the nearest metal to any H on metal and, where electrons are trapped, the nearby metal or pair of metals whose spheres gain most s electrons in r²SCAN. Beside an H, those must also match the metals that hold the electrons in our DFT code. If that leaves no O or no metal, the most changed one is added, which is that within 4 Å whose 1s level the defect moves most, up or down. In, Ga and Zn count as bonded to O within 2.65, 2.35 and 2.5 Å, and to H within 2.45, 2.2 and 2.25, and H to O within 1.3.", "film's_making": "The film is modelled by 8 cubic, periodic and stoichiometric cells of 171 atoms, with no surface and no hydrogen of their own. A learned potential cooled each from a melt, at 10 K/ps from 1,900 to 700 K, at no pressure. r²SCAN relaxed the cells to zero pressure, though a cube keeps a shear stress of about 1 GPa, and aged them: it put a vacancy (neutral, and +2) or a proton at each O, or a hydride beside each metal atom, relaxed, undid that and relaxed again, and kept any form that was over 0.04 eV lower with no O–O or metal–metal bond. A wider search can still find lower ones. A sputtered or ALD film isn't made so, and its structure may differ.", "known_errors": "Against PySCF's r²SCAN with all electrons in 11 small molecules, the gradients at In, Ga and Zn were on average 10 to 12% too small with the usual potentials, and 2 to 4% with semicore ones, which free the next s and p shells. With either they were about 4% too small at O, and 3% too large at H. In four cells of amorphous InGaZnO₄, semicore potentials raised In's by 10%, Ga's by 9% and Zn's by 4%. No value here is corrected for that. In five defects' cells with the usual potentials, a cutoff of 600 eV or four k-points moved an element's in r²SCAN by under 1% on average. No larger cell was tried, and no second code has repeated a film.", "lab_check": "Against seven measured couplings of Zn, Ga and O in crystalline oxides and hydroxides, r²SCAN's median miss was 20%, which misses our bar of 15%, LAK's 20% and HSE06's 18%. r²SCAN's were 20 to 26% too small at three Ga, 43% at the one Zn, and up to 17% too large at three O. With semicore potentials, which we tried afterwards, its median miss was 18%. We found none at In or H, or in a film.", "series": "Quadrupole couplings: pairs of H in oxygen vacancies in amorphous In–Ga–Zn oxide (In:Ga:Zn = 1:2:1)", "cell": {"name": "cell 2, site 126", "atoms_with_no_defect": "In18 Ga36 Zn18 O99", "side_Å": 12.88, "film's_density_g/cm³": 5.66}, "charge": "0", "hydrogen_is": "two H on metals", "metals_about_the_vacant_site_in_the_perfect_film": "In3", "atoms_within_4_Å_of_the_defect_or_described_below,_by_their_numbers_in_this_cell,_xyz_in_Å": "the vacant site: -0.12 -0.23 -0.73; H 170: 0.00 0.00 0.00; H 171: -0.42 -0.07 -2.38; In 11: -0.24 -1.82 -2.16; In 16: 1.81 -0.16 0.05; Ga 38: -2.19 0.43 -3.04; In 12: -0.36 1.88 -0.57; O 130: -1.53 2.03 -2.30; O 162: -2.44 -1.57 -2.73; O 79: 1.78 -1.89 -1.37; O 117: 1.48 1.71 -1.71; Zn 65: 1.37 1.58 -3.59; O 91: 1.46 -1.87 1.36; O 151: -1.57 0.35 -4.83; O 109: -1.91 1.80 0.85; O 83: 1.52 2.23 0.68; O 169: 1.29 -0.01 -4.65; O 155: -0.22 -2.68 -4.04; O 136: -0.51 -3.45 -0.93; O 123: -1.08 -1.02 2.97; O 85: 0.84 0.92 3.13; In 7: -0.25 -1.22 -5.63; O 142: -3.72 0.38 -0.98; Ga 19: 0.29 -2.31 2.84; Ga 33: 1.15 2.63 2.43; Ga 29: -3.58 1.05 0.69; O 84: 3.79 -0.05 0.39; O 133: -3.89 0.72 -3.73; O 139: 0.37 2.73 -4.85; In 2: 1.23 -3.73 0.15; Ga 26: -2.29 -2.97 -4.12; Ga 18: -0.68 1.63 -5.86", "about_this_form": ["The perfect film here is a lower form of the cell, to which the search for this defect led."], "nuclei": [{"nucleus": "²H of atom 170", "is": "an H on metal", "neighbours_(and_how_many_O_each_metal_has)": "In at 1.82 Å (5 O), In at 2.00 Å (5 O); nearest O at 2.74 and 2.76 Å", "C_Q_MHz": {"r²SCAN": 0.04, "LAK": 0.042, "HSE06": 0.041}, "η": {"r²SCAN": 0.75, "LAK": 0.75, "HSE06": 0.76}}, {"nucleus": "²H of atom 171", "is": "an H on metal", "neighbours_(and_how_many_O_each_metal_has)": "In at 1.77 Å (4 O), Ga at 1.95 Å (4 O); nearest O at 2.37 and 2.55 Å", "C_Q_MHz": {"r²SCAN": 0.049, "LAK": 0.051, "HSE06": 0.05}, "η": {"r²SCAN": 0.49, "LAK": 0.48, "HSE06": 0.5}}, {"nucleus": "¹⁷O of atom 83", "is": "the most changed O within 4 Å", "neighbours_(and_how_many_O_each_metal_has)": "Ga at 1.83 Å (4 O), Ga at 2.02 Å (5 O), In at 2.29 Å (5 O), In at 2.49 Å (5 O)", "from_the_defect_Å": 2.78, "in_the_perfect_film": "Ga at 1.81 Å (4 O), In at 2.17 Å (6 O), In at 2.18 Å (5 O)", "moved_from_there_Å": 0.54, "in_the_perfect_film_in_r²SCAN": {"C_Q_MHz": -4.16, "η": 0.85}, "C_Q_MHz": {"r²SCAN": -2.96, "LAK": -2.76, "HSE06": -3.07}, "η": {"r²SCAN": 0.12, "LAK": 0.15, "HSE06": 0.14}}, {"nucleus": "¹¹⁵In of atom 16", "is": "the nearest metal to an H on metal", "neighbours": "O at 2.01, 2.18, 2.25, 2.49 and 2.58 Å; H at 1.82 Å; nearest metal In at 3.04 Å", "from_the_defect_Å": 1.82, "in_the_perfect_film": "O at 2.04, 2.09, 2.12, 2.18 and 2.33 Å; nearest metal In at 3.10 Å", "moved_from_there_Å": 0.2, "in_the_perfect_film_in_r²SCAN": {"C_Q_MHz": 305, "η": 0.96}, "C_Q_MHz": {"r²SCAN": -437, "LAK": -435, "HSE06": -459}, "η": {"r²SCAN": 0.51, "LAK": 0.5, "HSE06": 0.51}}, {"nucleus": "¹¹⁵In of atom 11", "is": "the nearest metal to an H on metal", "neighbours": "O at 2.06, 2.07, 2.17 and 2.29 Å; H at 1.77 Å; nearest metal Ga at 3.07 Å", "from_the_defect_Å": 1.77, "in_the_perfect_film": "O at 2.03, 2.06, 2.07, 2.19 and 2.25 Å; nearest metal Ga at 3.08 Å", "moved_from_there_Å": 0.18, "in_the_perfect_film_in_r²SCAN": {"C_Q_MHz": -258, "η": 0.5}, "C_Q_MHz": {"r²SCAN": -266, "LAK": -265, "HSE06": -278}, "η": {"r²SCAN": 0.74, "LAK": 0.72, "HSE06": 0.75}}], "other_atoms_within_4_Å": {"columns": "the atom (and its neighbours), its distance from the defect in Å, C_Q in MHz in the perfect film in r²SCAN, the same here in r²SCAN, LAK and HSE06, and η here in r²SCAN", "rows": ["Ga 38 (4 O and 1 H, was 4 O) 1.95 -17.6 -15.0 -15.2 -15.6 0.91", "In 12 (5 O and 1 H, was 6 O) 2.00 86 182 180 193 0.51", "O 130 (InGaZn) 2.37 -5.58 5.44 5.13 5.65 0.83", "O 162 (InGa2Zn) 2.55 2.89 -2.92 -2.75 -3.04 0.93", "O 79 (In3Ga) 2.60 -2.49 -2.34 -2.14 -2.47 0.64", "O 117 (In2GaZn, was InGaZn) 2.68 4.40 -1.37 -1.29 1.42 0.87", "Zn 65 (4 O) 2.72 -24.6 -24.3 -24.5 -25.2 0.51", "O 91 (In2GaZn) 2.74 2.40 -2.30 -2.16 -2.42 0.80", "O 151 (In2Ga2) 2.74 -2.72 -2.26 -2.13 -2.37 0.84", "O 109 (In2Ga) 2.76 4.71 4.79 4.44 5.04 0.32", "O 169 (InGaZn) 2.84 4.13 4.23 3.93 4.43 0.59", "O 155 (In2GaZn) 3.10 2.30 1.98 1.89 2.04 0.37", "O 136 (In2Ga) 3.25 3.97 4.77 4.38 5.03 0.27", "O 123 (Ga3) 3.32 6.30 6.27 5.85 6.48 0.25", "O 85 (Ga3) 3.37 5.44 5.10 4.75 5.30 0.23", "In 7 (6 O) 3.45 149 160 158 169 0.49", "O 142 (InGaZn) 3.61 -3.77 4.07 3.87 4.22 0.93", "Ga 19 (5 O) 3.67 -11.1 -11.2 -11.2 -11.4 0.73", "Ga 33 (4 O) 3.76 -19.1 14.1 14.1 14.7 0.91", "Ga 29 (4 O) 3.79 18.7 18.2 18.2 19.0 0.90", "O 84 (In2Ga) 3.81 4.92 5.00 4.62 5.28 0.62", "O 133 (In2Ga) 3.81 4.04 4.21 3.85 4.50 0.26", "O 139 (Ga2Zn) 3.81 5.52 5.53 5.13 5.72 0.53", "In 2 (6 O) 3.85 -357 -402 -398 -428 0.06", "Ga 26 (5 O) 3.87 -11.7 -10.1 -10.1 -10.5 0.59", "Ga 18 (4 O) 3.88 15.8 15.7 15.6 16.4 0.85"]}, "run_times": ["r²SCAN ground state, with core levels and field gradients, in VASP, 2 runs (171 to 172 atoms): 650 to 958 s each on 16 vCPUs (AMD EPYC, Intel Xeon).", "LAK ground state, with core levels and field gradients, in VASP (172 atoms): 746 s on 16 vCPUs (Intel Xeon).", "HSE06 ground state, with core levels and field gradients, in VASP (172 atoms): 3,018 s on 16 vCPUs (Intel Xeon)."]}